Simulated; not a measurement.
{"film": "amorphous In–Sn oxide (In:Sn = 9:1)", "defect": "one added H", "series": "Added H atoms in amorphous In–Sn oxide (In:Sn = 9:1), from site to site", "method": "Plane-wave PAW DFT in our DFT code, at the one k-point (¼, ¼, ¼) and at the film's own fixed lattice. r²SCAN found the structures, with the middle of a smooth cutoff at 330 eV in the searches and then at 540 eV. HSE06, DD-PBE0 and HISS are single points at those structures, at 510 eV. DD-PBE0 has 1/ε∞ = 0.242 of exact exchange, by the film's calculated ε∞, and HISS is a double range-separated hybrid. An even number of electrons was relaxed without spin, and then tested for a lower magnetic state in r²SCAN, but in the hybrids only at saddles with a narrow gap. \"HSE06, relaxed\" is no single point, but has each structure converged again in HSE06. At each charge DFT relaxed starting structures about the site, and for a full shell that stayed there a learned potential proposed more. The lowest form at the site was taken, which needn't be the lowest in the cell. Where hops were searched, it then settled, step by step, into any lower minimum that it reaches with its electrons kept, either over less than 0.2 eV or, if that minimum is no hop away, by a way no higher than its lowest hop. Values are for the settled form unless they say otherwise. H was searched throughout one sphere, of radius 3.5 Å about an O, so its forms lie at different places. At +1 it's a hydroxyl. At −1 it was searched as H⁻ on metal, and separately as a hydroxyl beside two electrons that metals trap within 4.2 Å of the H, and a level takes the lower of those in each method unless it says otherwise. That second search mostly began by drawing two metals together as the O between them made way, or by making room for a lone pair on any Sn, Sb or Ge. It had no learned potential, hops or settling, so how fast its form arises is unknown, and charge 0 wasn't started from it. A formation energy has the Fermi level at the conduction edge, counts O from ½O₂ and H from ½H₂ at rest, and has Kumagai and Oba's correction for a charge's images. A level (q/q′) is the Fermi level at which those charges tie. Levels are counted from the same method's conduction edge in the perfect cell, with its atoms at rest, so a negative one is in the gap and a positive one in the band. That edge is at Γ, from a 2×2×2 mesh. Electrons that spread over more than a quarter of the atoms are the band's, and give no value. Atoms' shares and charges, lengths and harmonic wavenumbers are r²SCAN's. A free energy adds the ideal gas and three modes for each atom that comes or goes, and no other change in the film's vibrations or edges. To see whether the glass itself had relaxed, each full shell's form was undone, with any missing O put back in the best of up to 25 holes. A form one hop away wasn't, and may include such a gain. It's the end of one of the lowest few hops, and others may end lower. A metal counts as bonded to O and to H within 2.65 and 2.45 Å for In and 2.6 and 2.35 Å for Sn. A bond to O is broken or made if it passes that by 0.15 Å on both sides. Coordinates are in Å from the O, the vacant site, the H or the middle of two H.", "film's_making": "The film is modelled by 6 cubic and periodic cells of 153 atoms, with no surface and no hydrogen of their own. They're fully oxidised (In at +3, Sn at +4), so no cation dopes them, and they have no carriers. A learned potential cooled each from a melt, at 30 K/ps from 1,900 to 700 K, at no pressure. Its cations began mixed at random, and cells so small can't show whether they would separate. 6 more of this film's cells were dropped for beginning to crystallise. r²SCAN relaxed the cells to zero pressure, though a cube keeps a shear stress, mostly of 1 to 2 GPa, and aged them: it put a vacancy (neutral, and +2) or a proton at each O, or a hydride beside each metal atom, relaxed, undid that and relaxed again, and kept forms that were over 0.04 eV lower with no O–O or metal–metal bond. A wider search can still find lower ones. A sputtered or ALD film isn't made so, and its structure may differ.", "known_errors": "A random sample of defects was repeated, across some tens of amorphous oxides of In or Sn with various other cations. At the same structures, 34 r²SCAN levels differed in VASP by 0.03 eV, and 70 formation energies by 0.05 (root mean squares; 2 and 4% of the gap). From each method's conduction edge, 136 levels lay on average 0.53 eV higher in r²SCAN than in the RPA with G₀W₀'s edge, and 0.38 higher in HSE06 (20 and 14% of G₀W₀'s gap). DD-PBE0's and HISS's differed from the RPA's by 2 and 4% of it (root mean squares), though their gaps are 19 and 23% wider. None of those was a one-electron level, or that of a hydroxyl's own search. At 16 sites in ten oxides with other cations than In, Ga and Zn, about 50% more starts were added to r²SCAN's search for a hydroxyl at −1. Fourteen kept their energy within 0.05 eV. One came out 0.09 eV higher, and one 0.74 lower, which lowers its level by about a third of r²SCAN's gap. The following tests are of the same methods in amorphous In–Ga–Zn oxides. At 34 sites r²SCAN's search was repeated with twice the effort and another seed. Of their 60 forms, 49 kept their energy within 0.05 eV. Seven came out lower, by up to 0.4 eV (about 30% of r²SCAN's gap), and four higher, by up to 0.75. Forms in five compositions were relaxed again in cells eight times as large, in r²SCAN at the lower cutoff and with no new search. Some bare vacancies then gave their electrons to the band, and fell by 0.4 to 1.5 eV (30% of r²SCAN's gap or more), so the small cell can hold forms that a film wouldn't. They were all three neutral ones whose filled level lay within 0.3 eV of the conduction edge, three of 13 from there to 0.7, and seven of nine at +1 within 0.6, but none of 13 deeper forms. With electrons kept at the defect, 39 levels moved by 0.05 eV (root mean square; 4% of that gap), and 81 formation energies by 0.06, but 20 others, in which more than five atoms move over 0.5 Å, by 0.18 (15%). Those tests were made before the hydroxyl was searched at −1. With about twice the starts its energy stayed within 0.05 eV at 17 of 24 sites, fell at six, by up to 0.3 eV (about 25% of r²SCAN's gap), and rose at one, by 0.4. A site then also starts from the whole cell's other minima, which lowered about one in eight, by a median of 0.3 eV and up to 1.2. Others may be missed by as much. In cells eight times as large, 20 forms with two electrons trapped beside one H were relaxed again too. Five of the nine whose filled level lay over r²SCAN's conduction edge or within 0.3 eV of it gave them to the band, but none of 11 deeper ones. With their electrons kept, their levels moved by 0.05 eV (root mean square; 3% of r²SCAN's gap). With the hydroxyl, 13 r²SCAN levels differed in VASP by 0.02 eV (2% of the gap), and 11 lay on average 0.57 eV over the RPA's, HSE06's 0.36 over, DD-PBE0's 0.04 under and HISS's 0.06 over (19, 12, 1 and 2% of G₀W₀'s gap). The correction for images puts its whole charge at the H, which by a model of two point charges lowers its level by about 0.02 eV.", "lab_check": "Nothing that this method gives for defects in this film has been checked against measurements. Against six measured amorphous oxides with Sn or Mg, HSE06's gaps were on average 31% too narrow, and HISS's and DD-PBE0's 12 and 15% off (root mean squares). What follows is of the same method in oxides of In, Ga and Zn alone. We found no measured thermodynamic level or formation energy of this defect in an amorphous film, so those and their trends with composition are unchecked. r²SCAN and HSE06 make H a shallow donor in crystalline ZnO, In₂O₃ and β-Ga₂O₃, as H or muonium is observed to be, while DD-PBE0 and HISS put its (+1/−1) level 0.3 eV under β-Ga₂O₃'s conduction edge. In dense amorphous InGaZnO₄ each method makes the lowest H⁺ stabler than the lowest H⁻ up to the conduction edge, in all eight cells, and in HSE06 no neutral atom was stable at any of 58 sites, as measured carriers and muons imply. A hydroxyl beside two trapped electrons, which was searched after that check, is stabler than the cell's lowest H⁺ at the edge in one of them in DD-PBE0 and HISS, and in none in r²SCAN or HSE06. With no bar set, H⁻'s filled level there (at the 50 or so sites where it stood out from the valence band) was on average 27% shallower in HSE06 than a measured state that grows with H but may be OH's, and 3 to 6% deeper in HISS and DD-PBE0. Five of hydrogen's harmonic wavenumbers in crystalline ZnO and In₂O₃ were 5.3% from measured ones in r²SCAN (root mean square, with the stretches' anharmonicity taken out), which just misses our bar of 5%. HSE06's gap of amorphous InGaZnO₄ is 21% under measured ones, and DD-PBE0's and HISS's are 8 to 9% over.", "cell": {"atoms": "In54 Sn6 O93", "side_Å": 12.64, "film's_density_g/cm³": 6.94}, "site": "cell 6, site 152, an O that was chosen at random, apart from its cell's others", "cell's_gap_eV": {"r²SCAN": 0.89, "HSE06": 1.84, "DD-PBE0": 2.45, "HISS": 2.77, "HSE06, relaxed": 1.92}, "calculated_static_permittivity_in_the_correction": 17.5, "charges": [{"charge": "+1", "starting_structures": "55, of which 10 went to another place or bonding", "hydrogen_is": "a hydroxyl", "hydrogen": [{"nearest_O_Å": 0.997, "next_O_Å": 1.63, "between_those_O_Å": 2.62, "nearest_O's_metals": "Sn at 2.05 Å (6 O), In at 2.17 Å (6 O)", "Bader_charge_e": 0.63}], "from_the_chosen_site_Å": 3.53, "film's_change": {"furthest_move": "In by 0.86 Å", "move_over_0.5_Å": "1 In", "bonds_broken": "2 In–O", "bonds_made": "1 In–O"}, "atoms_within_3.5_Å_xyz": "H 0.00 0.00 0.00; O -0.13 0.93 0.33; O 0.02 -1.51 -0.60; In 2.52 -0.27 -0.62; In -1.55 -2.21 0.57; O 1.41 0.15 -2.39; In -1.62 1.36 1.86; In -0.38 -0.95 -2.64; Sn 1.04 2.60 0.54; O -2.62 -0.43 1.19; O 2.63 1.85 -0.57; O -0.22 0.28 3.26; O 3.04 -0.63 1.41", "H's_wavenumbers_cm⁻¹": [2988, 1146, 764], "formation_energy_eV": {"r²SCAN": -1.23, "HSE06": -1.08, "DD-PBE0": -0.81, "HISS": -0.67, "HSE06, relaxed": -1.03}, "of_which_the_images'_correction_in_r²SCAN_eV": 0.08, "to_add_for_a_free_energy_eV": {"for its H, against 0.05 bar of H₂": {"100 °C": 0.42}}}, {"charge": "0", "searched_without": "any start from the hydroxyl beside trapped electrons, which with one electron may be a form too, and the lowest", "starting_structures": "2, of which 2 gave electrons to the conduction band", "no_form": "r²SCAN found none here, and the hybrids weren't tried."}, {"charge": "−1", "searched_as": "H⁻ on metal", "starting_structures": "45, of which 20 gave electrons to the conduction band and 1 went to another place or bonding", "hydrogen_is": "H on metal", "hydrogen": [{"nearest_O_Å": 2.551, "its_metals": "In at 1.87 Å (5 O), In at 1.98 Å (5 O)", "Bader_charge_e": -0.44}], "from_the_chosen_site_Å": 2.57, "film's_change": {"furthest_move": "O by 1.25 Å", "move_over_0.5_Å": "1 O", "bonds_broken": "1 In–O", "bonds_made": "1 In–O"}, "atoms_within_3.5_Å_xyz": "H 0.00 0.00 0.00; In 1.23 1.39 -0.24; In -0.45 -1.88 -0.45; O 1.72 -1.88 -0.17; O -1.38 -0.74 -2.02; O -0.06 2.43 1.18; O -0.16 -0.16 2.78; O 2.20 0.71 1.69; In 1.57 -1.40 2.01; O 0.40 1.96 -2.17; O -0.17 -2.70 1.59; O 3.09 0.74 -0.93; Sn 0.75 1.60 2.90; O 1.35 -1.50 -2.76; O -2.84 -1.92 0.15; O -3.42 0.68 0.08", "H's_wavenumbers_cm⁻¹": [1431, 785, 693], "highest_filled_Kohn–Sham_level_with_over_8%_on_H,_where_near_or_over_the_valence_edge_eV": {"r²SCAN": -0.6, "HSE06": -1.42, "DD-PBE0": -2.03, "HISS": -2.24, "HSE06, relaxed": -1.47}, "formation_energy_eV": {"r²SCAN": 2.19, "HSE06": 2.17, "DD-PBE0": 1.88, "HISS": 1.85, "HSE06, relaxed": 2.12}, "of_which_the_images'_correction_in_r²SCAN_eV": 0.08, "to_add_for_a_free_energy_eV": {"for its H, against 0.05 bar of H₂": {"100 °C": 0.3, "250 °C": 0.42}}}, {"charge": "−1", "searched_as": "a hydroxyl beside two trapped electrons", "starting_structures": "105, of which 87 gave electrons to the conduction band, 6 trapped their charge elsewhere in the film and 1 went to another place or bonding", "hydrogen_is": "a hydroxyl", "hydrogen": [{"nearest_O_Å": 0.99, "next_O_Å": 1.68, "between_those_O_Å": 2.64, "nearest_O's_metals": "In at 2.11 Å (5 O), In at 2.16 Å (6 O)", "Bader_charge_e": 0.61}], "trapped_electrons": {"of_the_highest_filled_level": "In with 4 O has 29% (and gains 0.76 e)"}, "from_the_chosen_site_Å": 2.38, "film's_change": {"furthest_move": "O by 2.66 Å", "move_over_0.5_Å": "2 O and 1 In", "bonds_broken": "4 In–O", "bonds_made": "4 In–O"}, "atoms_within_3.5_Å_xyz": "H 0.00 0.00 0.00; O 0.08 0.08 -0.98; O 0.36 -0.18 1.63; In 1.68 1.50 -1.30; O 0.52 2.55 0.16; In 0.12 -1.82 -1.91; Sn 1.28 1.61 1.83; In 2.25 -1.34 0.92; O 2.74 0.76 0.61; O 2.12 -1.83 -1.17; O -2.50 1.38 1.57; O -2.54 -1.83 -1.05; O -3.07 0.75 -0.99; In -1.30 0.36 3.05; In -3.37 -0.59 0.61", "H's_wavenumbers_cm⁻¹": [3172, 1158, 895], "trapped_electrons'_Kohn–Sham_level_eV": {"r²SCAN": 0.3, "HSE06": 0.02, "DD-PBE0": -0.53, "HISS": -0.22, "HSE06, relaxed": -0.33}, "formation_energy_eV": {"r²SCAN": 2.13, "HSE06": 2.0, "DD-PBE0": 1.74, "HISS": 1.93, "HSE06, relaxed": 1.93}, "of_which_the_images'_correction_in_r²SCAN_eV": 0.05, "to_add_for_a_free_energy_eV": {"for its H, against 0.05 bar of H₂": {"100 °C": 0.44}}, "relaxed_at_+1,_in_r²SCAN_at_the_lower_cutoff": {"over_the_form_given_at_+1_eV": 2.29, "film's_furthest_atom_from_its_first_place_Å": 2.7}}], "level_(+1/−1)_from_the_conduction_edge_eV": {"r²SCAN": 1.68, "HSE06": 1.54, "DD-PBE0": 1.28, "HISS": 1.26, "HSE06, relaxed": 1.48}, "that_level_with_each_form_at_−1_eV": {"searched as H⁻ on metal": {"r²SCAN": 1.71, "HSE06": 1.62, "DD-PBE0": 1.35, "HISS": 1.26, "HSE06, relaxed": 1.57}, "searched as a hydroxyl beside two trapped electrons": {"r²SCAN": 1.68, "HSE06": 1.54, "DD-PBE0": 1.28, "HISS": 1.3, "HSE06, relaxed": 1.48}}, "stable_charge_at_the_conduction_edge,_before_any_hop": {"r²SCAN": "+1", "HSE06": "+1", "DD-PBE0": "+1", "HISS": "+1", "HSE06, relaxed": "+1"}, "those_methods_agree_on_it": true, "repeats": [{"method": "Exact exchange with RPA correlation in our DFT code, on r²SCAN's orbitals, with a screening cutoff of 200 eV and at the same k-point and structures. The program warns of so coarse a mesh, but in one InGaZnO₄ cell a 2×2×2 one moved a level and two barriers by under 0.01 eV (about 1% of a barrier). The gap and the edge are G₀W₀'s, on r²SCAN, with a 2×2×2 mesh and a screening cutoff of 100 eV, and the images' correction is r²SCAN's.", "cell's_gap_eV": 1.93, "level_(+1/−1)_with_the_first_form_at_−1,_from_the_conduction_edge_eV": 1.23}], "notes": ["At charge +1, it settled outside the places or the bonding that were searched, and the values are for where it went.", "In the second form at −1, in r²SCAN, HSE06 and HISS, the highest filled level lies over the conduction edge or within 0.3 eV of it, so in a larger cell the band may take its electrons.", "In the second form at −1, a start whose charge was trapped further off, and so doesn't count as this defect's, lay 0.7 eV lower in the search.", "In the second form at −1, the film doesn't go back once the defect is undone, but in r²SCAN stays 3.37 eV over where it began."], "note_on_the_runs": "A run of rough relaxations has up to four, with the time of all and the steps of the longest.", "run_times": ["rough r²SCAN relaxations of a search, in our DFT code, 61 runs (153 to 154 atoms): 67 to 2,707 s each on 4 vCPUs (AMD EPYC, Intel Xeon).", "relaxations with a learned potential, and not DFT, 2 runs (154 atoms): 6 to 7 s each on one shared H100.", "r²SCAN relaxation and single point, in our DFT code, 5 runs (153 to 154 atoms): 172 to 413 s each on 8 vCPUs (AMD EPYC, Intel Xeon).", "single points in HSE06, DD-PBE0, HISS, with the search for lower states, in our DFT code, 4 runs (153 to 154 atoms): 40 to 67 s each on one H100.", "HSE06 relaxation and single point, in our DFT code, 4 runs (153 to 154 atoms): 20 to 27 s each on one H100.", "r²SCAN force constants by finite differences, in our DFT code, 3 runs (154 atoms): 210 to 662 s each on 8 vCPUs (AMD EPYC, Intel Xeon).", "the molecule H₂ in each method, in our DFT code (2 atoms): 97 s on 8 vCPUs (AMD EPYC).", "single point with r²SCAN, then GW, in our DFT code (153 atoms): 41 s on one H100.", "single point with r²SCAN, then the RPA, in our DFT code, 2 runs (154 atoms): 79 to 89 s each on one H100.", "single points in r²SCAN, HSE06, DD-PBE0, HISS, with the search for lower states, in our DFT code (153 atoms): 100 s on one H100.", "single points in HSE06, with the search for lower states, in our DFT code (153 atoms): 40 s on one H100."]}